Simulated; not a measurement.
{"molecule": "Si(allyl)Cl3", "what": "The cross section and rate for the ionisation of (allyl)trichlorosilane by electrons, with its polarisability, in the gas", "formula": "C3H5Cl3Si", "ligands": {"allyl": "allyl"}, "about": "Each species is calculated as one molecule in vacuum, in its lowest form found. Molecules are chosen to fill series, and some have never been made.", "series": ["The ions of M(allyl)Cl3, in the gas", "The ions of SiCl3X, in the gas", "The ions of Si(allyl)X3, in the gas"], "method": {"structure": "The lowest form found of the neutral, a singlet, from starts that the learned potential OrbMol-v2 proposed. It was relaxed in ωB97X-D3(BJ), in PySCF.", "cross_section": "The binary-encounter-Bethe (BEB) model of Kim and Rudd (Phys. Rev. A 50, 3954), a formula with no fitted constant, on the binding and kinetic energies of Hartree–Fock orbitals from PySCF 2.15.1. Those are in def2-TZVP. The level with the largest share (99%) of the orbital that ωB97X-D3(BJ)'s ion lacks is moved to ωB97M-V's vertical ionisation energy, as is any that lies above that, and the others keep Hartree–Fock's energies, which are often too deep. The rates depend strongly on those levels, so they're rougher than the peak. It's the total over all the ions that a collision gives, but leaves out excitation followed by autoionisation. Orbitals of like energies are listed together. Atoms beyond Ne have that basis uncontracted, and SBKJC core potentials, after Huo and Kim (Chem. Phys. Lett. 319, 576). Ionisation from those cores is left out.", "on_G₀W₀'s_levels": "The same sum, on ωB97X-D3(BJ)'s orbitals in that basis, with their binding energies from PySCF's G₀W₀ (density-fitted, by analytic continuation), and with no level moved. Each estimates a band of the photoelectron spectrum, without spin–orbit coupling, though beyond about 20 eV a real band often breaks up into satellites. Levels that DFT puts deeper than 40 eV only keep DFT's energies, and are marked so. A level's make-up is Löwdin's, in the free atoms' orbitals.", "dipole_and_polarisability": "ωB97M-V without its VV10 term, in PySCF, with all electrons in x2c-TZVPPall and diffuse functions. The polarisability is the electronic part alone, from the dipole in small static fields."}, "checks_against_measurements": ["On 13 measured peak cross sections of main-group molecules (etchants, CO2 and halides of Si, Ga, Ge and Sn), BEB on Hartree–Fock's levels is off by a mean of 1.54 Å² (20.6%), and it misses the limits that were set beforehand (20% in values, 50% in their differences, and 85% of those with the right sign). Its mean signed error is -9.8%, and its largest is 3.71 Å². Its differences between related molecules are 38% off, and 10 of the 11 that are clearly not zero have the right sign. On those 13, BEB on G₀W₀'s levels is off by 22.7%, and misses the limits too. On 7 more (alcohols, oxides of nitrogen and C2H2), which are too few to judge, the two are off by 12.5% and 20.6%, or 16.1% and 19.5% with a rough value for SiMe4.", "The rates, and the cross sections away from the peak, aren't checked.", "On 240 measured photoelectron bands up to 20 eV, of 50 small closed-shell molecules with no metal (matched in order), G₀W₀ is off by a mean of 0.24 eV (1.6%) and at most 1.0 eV, which passes the limit of 3% that was set beforehand. On 58 measured first bands of closed shells, many with heavy atoms, G₀W₀ is off by a mean of 0.15 eV (1.3%) and at most 0.5 eV, which passes the limit of 3% that was set beforehand. Radicals' aren't checked.", "On 16 measured polarisabilities (of hydrides, halides, three metallocenes and OsO4), ωB97M-V is off by a mean of 0.31 Å³ (3.6%), which passes the limit of 6% that was set beforehand, as do its trends. It had no case like this one, so this counts as unchecked."], "vertical_ionisation_energy_eV": {"ωB97M-V": 9.73, "PBE0-D3(BJ)": 9.59, "r²SCAN-D4": 9.44, "B2GP-PLYP-D3(BJ)": 9.79, "CCSD(T)": 9.97}, "Hartree–Fock_orbitals_[binding_eV,kinetic_eV,electrons]": [[10.0, 28.1, 2, "moved to the ionisation energy"], [12.5, 25.0, 2], [12.8, 25.5, 6], [13.6, 23.2, 4], [14.0, 29.3, 2], [14.8, 28.5, 2], [15.4, 23.0, 4], [16.0, 23.9, 2], [16.7, 29.5, 2], [18.0, 26.3, 2], [19.0, 19.3, 2], [21.2, 32.4, 2], [26.0, 36.7, 2], [29.5, 37.8, 2], [30.0, 15.0, 4], [31.3, 13.1, 2], [305.9, 435.9, 6]], "BEB_cross_section_Å²": {"10 eV": 0.0396, "12 eV": 0.352, "15 eV": 1.81, "20 eV": 6.0, "30 eV": 12.1, "50 eV": 17.3, "70 eV": 18.3, "100 eV": 17.7, "200 eV": 13.8, "500 eV": 8.0, "1000 eV": 4.81}, "its_peak": {"eV": 73, "Å²": 18.3}, "BEB_rate_coefficient_for_Maxwellian_electrons_m³_per_s": {"kT = 2 eV": {"value": 2.9e-16, "with_the_methods'_highest_and_lowest_ionisation_energies": [2.7e-16, 3.2e-16]}, "kT = 3 eV": {"value": 2.8e-15, "with_the_methods'_highest_and_lowest_ionisation_energies": [2.7e-15, 2.9e-15]}, "kT = 5 eV": {"value": 2.1e-14, "with_the_methods'_highest_and_lowest_ionisation_energies": [2e-14, 2.1e-14]}, "kT = 10 eV": {"value": 1.2e-13, "with_the_methods'_highest_and_lowest_ionisation_energies": [1.2e-13, 1.2e-13]}}, "on_G₀W₀'s_levels": {"G₀W₀_levels_[binding_eV,kinetic_eV,electrons,make-up]": [[10.0, 29.8, 2, "86% C 2p"], [11.8, 25.3, 2, "100% Cl 3p"], [12.1, 26.0, 6, "83% Cl 3p"], [12.8, 23.6, 4, "92% Cl 3p"], [13.2, 28.9, 2, "44% C 2p, 32% H 1s"], [13.8, 30.2, 2, "46% C 2p, 25% Cl 3p"], [14.4, 22.5, 2, "57% Cl 3p, 20% C 2p"], [14.5, 25.0, 2, "58% Cl 3p, 20% C 2p"], [14.9, 23.4, 2, "46% Cl 3p, 27% C 2p"], [15.5, 28.6, 2, "58% C 2p"], [16.6, 26.5, 2, "62% C 2p, 25% H 1s"], [17.6, 19.6, 2, "43% Cl 3p"], [19.2, 32.7, 2, "37% C 2p, 29% H 1s"], [22.7, 37.6, 2, "47% C 2s, 21% C 2p"], [25.4, 15.0, 4, "85% Cl 3s"], [25.4, 38.4, 2, "64% C 2s"], [26.5, 12.8, 2, "70% Cl 3s"], [279.9, 435.4, 6, "99% C 1s", "DFT's"]], "BEB_cross_section_Å²": {"10 eV": 0.00224, "12 eV": 0.305, "15 eV": 2.48, "20 eV": 7.37, "30 eV": 14.2, "50 eV": 19.6, "70 eV": 20.5, "100 eV": 19.7, "200 eV": 15.2, "500 eV": 8.72, "1000 eV": 5.23}, "its_peak": {"eV": 70, "Å²": 20.5}, "BEB_rate_coefficient_for_Maxwellian_electrons_m³_per_s": {"kT = 2 eV": 3.6e-16, "kT = 3 eV": 3.4e-15, "kT = 5 eV": 2.5e-14, "kT = 10 eV": 1.4e-13}, "agreement": "Its first level, at 9.98 eV, is 3% above ωB97M-V's vertical ionisation energy. Its peak is 12% above that on Hartree–Fock's levels, and its rate at kT = 3 eV is 24% above theirs."}, "in_ωB97M-V": {"dipole_moment_D": 1.74, "mean_polarisability_Å³": 15.1}, "atoms_in_ωB97X-D3(BJ)_Å": "Si 0.000 0.000 0.000; C 1.764 0.453 -0.340; C 2.700 -0.676 -0.019; C 3.270 -1.458 -0.925; H 1.829 0.735 -1.395; H 1.990 1.342 0.258; H 2.876 -0.864 1.037; H 3.107 -1.307 -1.989; H 3.919 -2.276 -0.635; Cl -0.606 -1.499 -1.228; Cl -1.208 1.610 -0.304; Cl -0.219 -0.613 1.927", "run_times": ["ωB97X-D3(BJ) relaxations of a neutral species, with its vibrations, and its single points in four functionals and with spin–orbit coupling, and its ions at that structure, its Hartree–Fock orbitals and its dipole in small fields, in PySCF (12 atoms): 671 s on 8 vCPUs (Intel Xeon).", "ωB97X-D3(BJ) single points of a neutral and its cation, with the neutral's Hartree–Fock orbitals and G0W0 levels, in PySCF (12 atoms): 133 s on 4 vCPUs (Intel Xeon)."]}